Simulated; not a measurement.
{"formula": "Sr5ZnGa6S15", "space_group": "Ama2", "property": "effective masses", "method": {"name": "r²SCAN without spin–orbit coupling or phonons, as the bare bands' conductivity masses, averaged over each edge's carriers at 300 K", "program": "The DFT code and BoltzTraP2 26.3.1", "known_error": "In our tests against HSE06 with spin–orbit coupling, r²SCAN's mean masses were 8% off for the electrons of 12 semiconductors and 13% off for the holes of nine, which were mostly too light."}, "notes": ["A carrier's mass is the harmonic mean over directions.", "The distance to the next band is the least at one k-point, among the states within 0.1 eV of the edge.", "Values are capped at 50 mₑ. A heavier mass is only rough, and the interpolation's noise can make it far too light.", "The remaining notes are on the crystal's structure and ground state.", "The gap in r²SCAN is typically 20 to 30% too narrow, by our tests."], "values": {"electron_mass_mₑ": 0.39, "electron_masses_by_direction_mₑ": {"along a": 0.25, "along c": 0.42, "along b": 0.75}, "electron_density_of_states_mass_mₑ": 0.4, "effective_density_of_conduction_states_at_300_K_per_cm3": 6.2e+18, "conduction_bottom_at": "Γ", "distance_to_the_next_conduction_band_eV": 0.37, "hole_mass_mₑ": 2.4, "hole_masses_by_direction_mₑ": {"along b": 1.4, "along c": 1.9, "along a": "over 50"}, "hole_density_of_states_mass_mₑ": 4.0, "effective_density_of_valence_states_at_300_K_per_cm3": 2e+20, "valence_top_at": "Γ", "distance_to_the_next_valence_band_eV": 0.0}, "structure": {"cell": {"a": 22.425, "b": 18.333, "c": 6.209}, "sites": [["Sr", "4b", 0.25, 0.1507, 0], ["Sr", "8c", 0.111, 0.365, 0.0829], ["Sr", "8c", 0.112, 0.1484, 0.533], ["Zn", "4a", 0, 0, 0.0684], ["Ga", "4b", 0.25, 0.3055, 0.4685], ["Ga", "4b", 0.25, 0.4682, 0.1266], ["Ga", "8c", 0.0285, 0.1937, 0.0105], ["Ga", "8c", 0.1597, 0.4657, 0.6057], ["S", "4b", 0.25, 0.0058, 0.2698], ["S", "4b", 0.25, 0.1835, 0.5057], ["S", "4b", 0.25, 0.3449, 0.1094], ["S", "8c", 0.0014, 0.0962, 0.8228], ["S", "8c", 0.0051, 0.3039, 0.8559], ["S", "8c", 0.0834, 0.0027, 0.3034], ["S", "8c", 0.1289, 0.2013, 0.0522], ["S", "8c", 0.1582, 0.3428, 0.5858], ["S", "8c", 0.1677, 0.018, 0.7752]], "relaxed_in": "r²SCAN", "starting_structure": "a calculated one from the Open Quantum Materials Database"}, "ground_state": {"method": "r²SCAN", "program": "dft", "energy_above_hull_meV_per_atom": 28, "magnetic_order": "none"}, "notes_on_the_results": {"notes": ["Holes, whose edge lies at Γ: 1.44 mₑ along b, 1.86 along c and 67 along a, with a harmonic mean of 2.41. Their density-of-states mass, with all bands and valleys, is 4.05 mₑ. Two bands meet at the edge, to within 5 meV."]}, "run_times": {"this_property": ["r²SCAN single point with band energies, 6 runs (54 atoms, 12 k-points): from 52 s (bands at 17 k-points) to 11 min (bands at 320 k-points) on 16 vCPUs, summing to 29 min.", "BoltzTraP2, band interpolation and Boltzmann transport (54 atoms, 14 bands, 345 irreducible k-points): 7 s on 4 vCPUs (AMD EPYC).", "Together these used 7.7 vCPU-hours."]}}